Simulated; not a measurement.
{"formula": "CoGeTe3", "space_group": "R-3", "property": "band gap", "method": {"name": "HSE06, without phonons or spin–orbit coupling, but for the values that name the coupling", "program": "dft", "known_error": "In our tests on eight compounds of Cr, Fe, Co or Ni without moments, HSE06's gap was always wider than the measured one, by 0.5 to 2.3 eV, about as much as it lay above plain r²SCAN's."}, "notes": ["If this gap lies between the filled and the empty d levels of Co, HSE06 may overstate it, since in pyrite it sets such levels over 1 eV farther apart than GW does (Zhang and Jiang, 2021, Front. Chem. 9, 747972).", "HSE06's band edges were sought on its k-mesh, at points where the ground state's bands lie at or near their edges, and where its own levels pointed to a narrower gap. So a place that symmetry doesn't fix is usually taken from those bands, and is only rough.", "The change that spin–orbit coupling makes to the gap is from HSE06 made self-consistent with it.", "Coordinates of k are in the reciprocal axes of the conventional cell."], "values": {"band_gap_eV": 0.71, "gap_type": "indirect", "valence_top_at": "near k = (0.12, 0.02, 0.01)", "conduction_bottom_at": "near k = (0.18, 0.23, 1.23)", "least_direct_gap_eV": 1.27, "least_direct_gap_at": "near k = (0.13, 0.17, 0.33)", "band_gap_with_spin_orbit_eV": 0.47, "least_direct_gap_with_spin_orbit_eV": 1.18}, "structure": {"cell": {"a": 6.674, "c": 19.97}, "sites": [["Co", "6c", 0, 0, 0.1656], ["Ge", "6c", 0, 0, 0.44], ["Te", "18f", 0.0031, 0.3887, 0.4221]], "relaxed_in": "r²SCAN+rVV10", "starting_structure": "a calculated one from the Alexandria database"}, "ground_state": {"method": "r²SCAN+rVV10", "program": "dft", "energy_above_hull_meV_per_atom": 39, "band_gap_eV": 0.29, "band_gap_with_spin_orbit_eV": 0.09, "magnetic_order": "none"}, "run_times": {"this_property": ["HSE06 single point with band energies, 2 runs (10 atoms): 15 s (16 k-points, bands at 3 k-points) and 40 s (4×4×4 k-mesh, bands at 4 k-points) on 16 vCPUs (AMD EPYC).", "HSE06 single point (10 atoms, 4×4×4 k-mesh): 70 s on 16 vCPUs (AMD EPYC).", "HSE06+SOC single point with band energies (10 atoms, 16 k-points, bands at 3 k-points): 2.0 min on 16 vCPUs (AMD EPYC).", "Together these used 66 vCPU-minutes."]}}